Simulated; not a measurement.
{"formula": "Na6O(PO4)I", "space_group": "F-43m", "property": "orbital make-up of the electronic states", "method": {"name": "r²SCAN, with Löwdin's projections of the states", "program": "our DFT code", "known_error": "In our tests on 61 crystals, our DFT code and VASP agreed within 0.05 eV on a centre and 1 point on a share nine times in ten, but another choice of orbitals often changes a share by 10 to 60% of itself, and typically moves a centre by 0.1 eV, or by 0.3 for an early metal's d and 0.7 for a metal's p."}, "notes": ["Our DFT code projects the states on free atoms' orbitals, made orthogonal by Löwdin's method, and our own script averages over energy, so counts and shares are approximate.", "A shell's centre is the mean energy of the middle 80% of its filled states, over all its element's atoms, and its marks are the means around their 10% and 90% points. Its count includes its share of the bonds, so a formally empty shell has one too.", "What a shell has below the lowest energy that is counted, as in the 2s bands of N, O and F, is left out, so its count can be short.", "Energies are from the valence-band top, and states are counted down to −12 eV. A shell may have gaps between its marks, so its centre is a mean and needn't be a level. Weight in a distant band can pull a mark far out, and the centre too.", "The shares of the highest filled and the lowest empty state are means over any states that are degenerate with them. Those within 0.3 eV can differ, since a flatter band nearby can outweigh that state.", "These states are calculated without spin–orbit coupling, which would split I 5p.", "The remaining notes are on the crystal's structure and ground state.", "The gap in r²SCAN is typically 20 to 30% too narrow, by our tests."], "caution": "Some of these results are doubtful; see the notes after them.", "values": {"filled_shells": {"P 3p": {"electrons_per_atom": 1.1, "centre_eV": -5.62, "lower_mark_eV": -5.7, "upper_mark_eV": -4.4}, "O 2p": {"electrons_per_atom": 5.2, "centre_eV": -2.59, "lower_mark_eV": -5.9, "upper_mark_eV": 0.0}, "I 5p": {"electrons_per_atom": 5.6, "centre_eV": -2.42, "lower_mark_eV": -3.4, "upper_mark_eV": -2.1}}, "shares_within_0.3_eV_of_the_valence_band_top_percent": {"O 2p": 91, "I 5p": 2, "the rest": 7}, "shares_within_0.3_eV_of_the_conduction_band_bottom_percent": {"O 2p": 2, "I 5p": 1, "the rest": 97}, "shares_of_the_highest_filled_state_percent": {"O 2p": 91, "I 5p": 3, "the rest": 6}, "shares_of_the_lowest_empty_state_percent": {"the rest": 100}}, "structure": {"cell": {"a": 9.464}, "sites": [["Na", "24f", 0.2353, 0, 0], ["P", "4c", 0.25, 0.25, 0.25], ["O", "4a", 0, 0, 0], ["O", "16e", 0.3449, 0.3449, 0.3449], ["I", "4d", 0.75, 0.75, 0.75]], "relaxed_in": "r²SCAN", "starting_structure": "a calculated one, made by putting other elements into a structure from the Materials Project or the Crystallography Open Database and relaxing it with the learned potential PET-OMat"}, "ground_state": {"method": "r²SCAN", "program": "our DFT code", "energy_above_hull_meV_per_atom": 9, "magnetic_order": "none"}, "notes_on_the_results": {"notes": ["The rest of the states lies in shells that aren't named, such as most elements' outer s, or in no orbital, as between the atoms. At the conduction-band bottom it is so large that the named shells are a poor description. Most metals' empty p shells aren't projected on, so their neighbours' counts and shares take in part of that weight."]}, "run_times": {"this_property": ["Our DFT code, r²SCAN single point with density of states (13 atoms, 5×5×5 k-mesh, 10×10×10 k-mesh for the density of states): 11 s on 16 vCPUs (Intel Xeon)."]}}